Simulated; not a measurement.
{"formula": "Ba2Ir2GaSn3", "space_group": "Cm", "property": "orbital make-up of the electronic states", "method": {"name": "r²SCAN, with Löwdin's projections of the states", "program": "our DFT code", "known_error": "In our tests on 61 crystals, our DFT code and VASP agreed within 0.05 eV on a centre and 1 point on a share nine times in ten, but another choice of orbitals often changes a share by 10 to 60% of itself, and typically moves a centre by 0.1 eV, or by 0.3 for an early metal's d and 0.7 for a metal's p."}, "notes": ["Our DFT code projects the states on free atoms' orbitals, made orthogonal by Löwdin's method, and our own script averages over energy, so counts and shares are approximate.", "A shell's centre is the mean energy of the middle 80% of its filled states, over all its element's atoms, and its marks are the means around their 10% and 90% points. Its count includes its share of the bonds, so a formally empty shell has one too.", "Energies are from the Fermi level, and states are counted down to −12 eV, or −17 for Ba 5p, Ga 4s, Ga 4p, Sn 5s and Sn 5p. A shell may have gaps between its marks, so its centre is a mean and needn't be a level. Weight in a distant band can pull a mark far out, and the centre too.", "Densities of states are of both spins, and are converged to about 5%, except beside narrow peaks and in dips. Those at the Fermi level are averaged over about 0.1 eV, so beside a steep edge they take in its tail.", "The rest of the states lies in shells that aren't named, such as most elements' outer s, or in no orbital, as between the atoms. Most metals' empty p shells aren't projected on, so their neighbours' counts and shares take in part of that weight.", "The empty d shell of Ba is projected on for the shares, and not for the counts.", "The d shell of Ba is wide enough to take in part of the neighbours' states, so its weight at the Fermi level can be too high.", "These states are calculated without spin–orbit coupling, which would split Ba 5p, Ir 5d and Sn 5p."], "values": {"filled_shells": {"Ba 5p": {"electrons_per_atom": 6.0, "centre_eV": -13.77, "lower_mark_eV": -14.1, "upper_mark_eV": -13.2}, "Ir 5d": {"electrons_per_atom": 8.3, "centre_eV": -2.39, "lower_mark_eV": -4.4, "upper_mark_eV": -1.0}, "Ga 4s": {"electrons_per_atom": 1.3, "centre_eV": -6.39, "lower_mark_eV": -9.1, "upper_mark_eV": -2.2}, "Ga 4p": {"electrons_per_atom": 2.3, "centre_eV": -2.99, "lower_mark_eV": -8.4, "upper_mark_eV": -0.4}, "Sn 5s": {"electrons_per_atom": 1.5, "centre_eV": -7.38, "lower_mark_eV": -9.7, "upper_mark_eV": -2.6}, "Sn 5p": {"electrons_per_atom": 2.9, "centre_eV": -2.89, "lower_mark_eV": -7.1, "upper_mark_eV": -0.5}}, "states_at_the_fermi_level_per_eV_per_atom": 0.57, "mean_states_per_eV_per_atom_in_ranges_from_the_fermi_level": {"−1.5 to 0 eV": 0.66, "−0.3 to 0 eV": 0.62, "0 to 0.3 eV": 0.44, "0 to 1.5 eV": 0.38}, "shares_at_the_fermi_level_percent": {"Sn 5p": 29, "Ir 5d": 27, "Ba 5d": 23, "Ga 4p": 10, "Sn 5s": 3, "Ga 4s": 1, "the rest": 7}, "states_at_the_fermi_level_per_eV_per_atom_of_its_element": {"Ba 5d": 0.53, "Ir 5d": 0.61, "Ga 4s": 0.046, "Ga 4p": 0.46, "Sn 5s": 0.04, "Sn 5p": 0.44}}, "structure": {"cell": {"a": 12.633, "b": 4.365, "c": 7.55, "beta": 90.28}, "sites": [["Ba", "2a", 0, 0, 0], ["Ba", "2a", 0.1082, 0, 0.5121], ["Ir", "2a", 0.2645, 0, 0.9859], ["Ir", "2a", 0.8261, 0, 0.4972], ["Ga", "2a", 0.7403, 0, 0.8047], ["Sn", "2a", 0.3805, 0, 0.2968], ["Sn", "2a", 0.3873, 0, 0.6945], ["Sn", "2a", 0.713, 0, 0.1845]], "relaxed_in": "r²SCAN", "starting_structure": "a calculated one from the Open Quantum Materials Database"}, "ground_state": {"method": "r²SCAN", "program": "our DFT code", "energy_above_hull_meV_per_atom": 46, "magnetic_order": "none"}, "notes_on_the_results": {"notes": ["Within 1.5 eV of the Fermi level the density of states, per eV and atom and averaged over about 0.1 eV, is highest (0.87) at −1.25 eV. Within 1.5 eV of the Fermi level it is lowest (0.29) at +1.20 eV."]}, "run_times": {"this_property": ["Our DFT code, r²SCAN single point with density of states, 2 runs (8 atoms, 405 k-points, 2,304-point k-mesh for the density of states): 86 s to 2.0 min each on 16 vCPUs (AMD EPYC).", "Of these, the runs added for the analysis of the shells (methods run: r²SCAN) used 23 vCPU-minutes.", "Of these, the runs added for the analysis of the Fermi level (methods run: r²SCAN) used 33 vCPU-minutes.", "A calculation may also rest on runs that weren't added for it."]}}